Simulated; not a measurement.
{"formula": "HfIr2Zn", "space_group": "Fm-3m", "property": "orbital make-up of the electronic states", "method": {"name": "r²SCAN, with Löwdin's projections of the states", "program": "our DFT code", "known_error": "In our tests on 61 crystals, our DFT code and VASP agreed within 0.05 eV on a centre and 1 point on a share nine times in ten, but another choice of orbitals often changes a share by 10 to 60% of itself, and typically moves a centre by 0.1 eV, or by 0.3 for an early metal's d and 0.7 for a metal's p."}, "notes": ["Our DFT code projects the states on free atoms' orbitals, made orthogonal by Löwdin's method, and our own script averages over energy, so counts and shares are approximate.", "A shell's centre is the mean energy of the middle 80% of its filled states, over all its element's atoms, and its marks are the means around their 10% and 90% points. Its count includes its share of the bonds, so a formally empty shell has one too.", "In our tests against measurement (in arXiv:1505.05245 and arXiv:2007.11150), r²SCAN put the d states of Zn and Cd 1.6 to 3.2 eV too high.", "Energies are from the Fermi level, and states are counted down to −12 eV, or −17 for Hf 5d and Zn 3d. A shell may have gaps between its marks, so its centre is a mean and needn't be a level. Weight in a distant band can pull a mark far out, and the centre too.", "Densities of states are of both spins, and are converged to about 5%, except beside narrow peaks and in dips. Those at the Fermi level are averaged over about 0.1 eV, so beside a steep edge they take in its tail.", "The rest of the states lies in shells that aren't named, such as most elements' outer s, or in no orbital, as between the atoms. Most metals' empty p shells aren't projected on, so their neighbours' counts and shares take in part of that weight.", "These states are calculated without spin–orbit coupling, which would split Hf 5d and Ir 5d."], "structure": {"cell": {"a": 6.269}, "sites": [["Hf", "4a", 0, 0, 0], ["Ir", "8c", 0.25, 0.25, 0.25], ["Zn", "4b", 0.5, 0.5, 0.5]], "relaxed_in": "r²SCAN", "starting_structure": "a calculated one from the Materials Project"}, "values": {"filled_shells": {"Hf 5d": {"electrons_per_atom": 3.1, "centre_eV": -3.86, "lower_mark_eV": -6.7, "upper_mark_eV": -1.3}, "Ir 5d": {"electrons_per_atom": 8.1, "centre_eV": -3.41, "lower_mark_eV": -5.6, "upper_mark_eV": -1.8}, "Zn 3d": {"electrons_per_atom": 10.0, "centre_eV": -7.55, "lower_mark_eV": -7.8, "upper_mark_eV": -6.6}}, "states_at_the_fermi_level_per_eV_per_atom": 0.075, "mean_states_per_eV_per_atom_in_ranges_from_the_fermi_level": {"−1.5 to 0 eV": 0.28, "−0.3 to 0 eV": 0.045, "0 to 0.3 eV": 0.2, "0 to 1.5 eV": 0.51}, "shares_at_the_fermi_level_percent": {"Ir 5d": 66, "Hf 5d": 20, "Zn 3d": 1, "the rest": 13}, "states_at_the_fermi_level_per_eV_per_atom_of_its_element": {"Hf 5d": 0.062, "Ir 5d": 0.099, "Zn 3d": 0.002}}, "ground_state": {"method": "r²SCAN", "program": "our DFT code", "energy_above_hull_meV_per_atom": 0, "magnetic_order": "none"}, "notes_on_the_results": {"notes": ["Within 1.5 eV of the Fermi level the density of states, per eV and atom and averaged over about 0.1 eV, is highest (0.91) at +0.50 eV. Within 1.5 eV of the Fermi level it is lowest (0.041) at −0.20 eV."]}, "run_times": {"this_property": ["Our DFT code, r²SCAN single point with density of states (4 atoms, 10×10×10 k-mesh, 18×18×18 k-mesh for the density of states): 17 s on 4 vCPUs (AMD EPYC)."]}}